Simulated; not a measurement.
{"material": "amorphous SiO₂/largely crystalline HfO₂ with an oxide layer of 50% Ti and 50% U", "family": "dipole layers between amorphous silica and largely crystalline hafnia", "design": {"dopant": "U", "codopant": "Ti", "share": 50}, "added_cations_1e14_per_cm2": {"Ti": 3.63, "U": 3.63}, "method": "Learned potentials made this structure. NEP89 quenched the two films, and PET-MAD relaxed them, and then, with every mass set to 25 u, melted the middle of the stack at 5000 K, held it at 3200 K for 4.5 ps, cooled it to 1400 K in 9 ps and then to 100 K, and relaxed it. r²SCAN at 500 eV (PAW, Γ point, dipole correction) then relaxed it for up to 12 steps, towards 0.12 eV/Å. Atoms tagged 0 stayed where the potentials put them, and those tagged 2 moved as one body. The undoped stacks' and crystalline oxides' values were calculated beforehand in the DFT code, with the same PAW files. A threshold shift is the vacuum step of a blank, which is the same stack with a layer of HfO₂, less this stack's.", "check_against_measurements": "This method missed its check: for six elements, differences between mean shifts were 0.32 V off, where 0.25 was allowed and predicting no change gives 0.44. That supports a large change's direction, and not its size. The other quantities are unchecked. Measured with Ti alone, in other stacks: about +0.25 V for 1 nm of its oxide (Maeng et al., Applied Physics Letters 96, 082905, 2010). No measured shift was compared for U.", "limits": "There is no silicon channel, gate metal or fixed charge, and the layer was put at the interface by hand. The potentials have no explicit long-range electrostatics. PET-MAD's energies favour large dipoles more than r²SCAN's do, so it probably exaggerates differences between layers. The slab's free faces can set its gap. The melt's height is fixed by an assumed volume for each oxide, which the added thickness mostly repeats.", "note": "This is one small glass. Its step scatters from glass to glass by 0.6 to 1.2 V, depending on the layer, so only the mean of many is a prediction. A state's shares are as the DFT code divides it among the atoms, and another division would give other shares.", "zero_of_the_shifts": "The blank only adds HfO₂ to HfO₂, which should shift nothing, yet its vacuum step lies 0.26 ± 0.05 V from that of the stack with no layer, for an unknown cause. So the zero of these shifts is unsure by about that much, and those from the blank were mostly more negative than the measured ones. This layer's mean shift is negative from the blank and positive from the stack with no layer, so the calculation doesn't show which way it moves a threshold.", "threshold_shift_of_all_cells_V": {"mean": -0.193, "standard_error": 0.068, "cells": 116, "mean_from_the_stack_with_no_layer": 0.072}, "left_out_of_the_mean_because": "the gap was under 0.2 eV", "r2SCAN": {"vacuum_step_hafnia_less_silica_eV": -1.323, "slab_gap_eV": 0.049, "highest_filled_state_shares": {"O": 0.1, "Si": 0.0, "Hf": 0.0, "Ti": 0.0, "U": 0.9}, "lowest_empty_state_shares": {"O": 0.1, "Si": 0.0, "Hf": 0.0, "Ti": 0.01, "U": 0.89}, "threshold_shift_V": 0.372, "largest_force_left_eV_per_angstrom": 0.532, "dopants": {"Ti": {"effective_coordination_number": 4.37, "oxygen_bond_angstrom": 1.873, "share_of_its_oxygens_on_Si": 0.38, "share_of_its_oxygens_on_Hf": 0.31}, "U": {"effective_coordination_number": 4.52, "oxygen_bond_angstrom": 2.048, "share_of_its_oxygens_on_Si": 0.11, "share_of_its_oxygens_on_Hf": 0.5}}, "Si_O_Si_bridges": 43, "oxygens_on_one_Si": 10, "O_O_bonds": 1}, "structure_from_the_learned_potentials": {"cell_angstrom": [10.5, 10.5, 30.0], "elements": "O O O O Si O O Si O O O Si O O Si O O Si O O O O O O O O O O Si O Si O Si O O Si O Si O O O O Si O Si O O Si O O Si Si Si O O Si O O O O O Si Si O Si Si O Si Si Si O O O O O O O O O O Hf Hf Hf Hf Hf O Hf O O Hf Hf O O O O O O O O Hf O O O Hf Hf O Hf O O Hf Hf O Hf O O Hf O O O O O O Hf O O Hf Hf Hf O O Hf Hf Hf O Hf O O O O O O O O O O O O O O O Ti U O Ti O O O O O O O O U O O O Ti U O O U Ti", "tags": "0100001010110000100011001011011001110111011010101010100011111110001101102121212122212111221212222211221212211112222121111221121121112222111112211111111111111111111111111111", "positions_angstrom": [[1.927, 1.31, 7.787], [2.191, 6.179, 17.008], [3.949, 4.829, 6.016], [0.362, 1.265, 5.666], [1.901, 1.433, 6.155], [4.692, 8.739, 5.532], [5.327, 7.007, 11.616], [2.369, 4.428, 6.146], [7.269, 0.49, 14.107], [0.579, 6.617, 7.59], [0.985, 6.778, 12.473], [6.755, 4.086, 13.354], [9.398, 4.539, 7.367], [5.057, 4.369, 8.217], [8.849, 8.543, 6.212], [2.846, 0.21, 5.64], [0.294, 9.17, 11.984], [0.757, 1.27, 8.904], [10.086, 7.746, 5.491], [2.122, 8.178, 6.011], [9.133, 0.762, 12.07], [7.147, 5.514, 12.617], [7.41, 8.107, 5.579], [7.438, 3.297, 8.592], [5.38, 2.474, 9.921], [5.612, 6.641, 6.826], [4.691, 7.763, 9.384], [2.579, 7.968, 10.888], [5.364, 5.053, 6.786], [0.83, 3.891, 12.074], [1.12, 3.782, 13.665], [6.166, 9.104, 7.65], [8.04, 3.655, 7.115], [2.264, 5.23, 10.154], [10.475, 4.868, 9.674], [8.945, 8.028, 9.472], [9.86, 1.13, 8.099], [9.906, 10.205, 11.098], [3.922, 1.448, 11.696], [1.116, 2.603, 9.808], [2.357, 2.89, 5.593], [8.765, 9.497, 10.162], [6.712, 6.225, 11.176], [6.804, 4.389, 6.305], [1.116, 4.051, 10.507], [1.598, 4.3, 7.602], [5.073, 10.376, 9.816], [5.981, 8.136, 6.342], [5.556, 8.7, 15.179], [1.528, 5.65, 5.392], [5.228, 1.143, 10.774], [9.491, 1.085, 6.512], [6.068, 3.757, 9.292], [8.904, 10.156, 6.06], [3.611, 9.394, 7.838], [0.962, 7.053, 6.073], [0.704, 5.603, 18.959], [10.445, 7.559, 10.02], [7.8, 7.075, 10.256], [0.59, 0.199, 10.089], [6.371, 4.889, 10.364], [7.698, 1.218, 12.702], [3.964, 7.105, 10.672], [8.875, 8.168, 7.786], [4.966, 9.235, 8.729], [0.256, 5.11, 8.105], [3.551, 5.473, 10.787], [1.666, 6.747, 13.938], [3.306, 9.262, 6.239], [0.973, 7.864, 11.271], [6.515, 0.835, 11.677], [8.444, 2.309, 6.292], [2.624, 6.57, 24.546], [2.581, 0.247, 20.898], [2.62, 1.321, 24.549], [8.114, 8.097, 13.717], [6.122, 9.01, 24.605], [6.001, 8.023, 20.646], [4.369, 1.36, 22.595], [8.406, 2.407, 16.283], [9.622, 5.199, 23.075], [4.372, 2.614, 24.179], [0.873, 7.862, 24.177], [6.237, 4.166, 19.433], [7.871, 7.863, 24.177], [7.676, 2.852, 12.834], [0.876, 6.872, 20.521], [9.602, 0.18, 20.888], [7.871, 1.363, 22.594], [0.872, 2.612, 24.178], [0.988, 1.608, 20.408], [2.623, 9.011, 24.609], [9.785, 4.581, 17.217], [0.874, 4.084, 22.789], [0.868, 1.362, 22.593], [2.622, 3.762, 24.607], [9.621, 6.567, 24.547], [7.869, 6.613, 22.592], [0.878, 3.049, 18.792], [2.555, 9.458, 19.055], [6.12, 6.57, 24.547], [9.622, 3.758, 24.6], [2.856, 2.723, 20.213], [2.624, 10.449, 23.08], [9.584, 9.438, 19.249], [6.122, 1.321, 24.549], [6.122, 5.199, 23.076], [6.2, 0.175, 20.82], [9.676, 5.481, 20.963], [7.822, 6.939, 20.522], [4.516, 1.487, 20.445], [7.872, 9.336, 22.789], [6.122, 10.45, 23.079], [9.623, 9.007, 24.6], [6.123, 3.761, 24.604], [7.941, 1.603, 20.554], [4.37, 6.611, 22.59], [7.852, 8.361, 19.015], [5.308, 2.342, 18.754], [5.618, 2.079, 15.814], [6.074, 5.542, 20.969], [4.372, 4.084, 22.79], [4.372, 7.861, 24.177], [3.111, 7.408, 14.213], [6.214, 2.787, 20.964], [7.872, 2.614, 24.178], [6.909, 1.824, 17.443], [4.361, 6.803, 20.416], [4.372, 9.334, 22.79], [2.559, 5.497, 20.828], [9.598, 4.236, 19.288], [6.092, 9.413, 19.086], [9.624, 10.449, 23.077], [0.876, 9.335, 22.79], [2.622, 5.199, 23.077], [7.872, 4.085, 22.788], [9.326, 8.102, 16.889], [4.554, 7.945, 18.543], [9.17, 5.988, 15.337], [7.924, 0.405, 18.851], [0.768, 7.531, 15.054], [9.622, 1.317, 24.55], [0.871, 6.61, 22.592], [0.749, 8.171, 18.73], [4.284, 10.49, 19.042], [6.842, 6.923, 16.81], [4.301, 0.559, 14.24], [2.654, 8.031, 20.479], [9.724, 2.709, 20.69], [2.833, 8.985, 16.912], [5.812, 0.088, 15.163], [0.211, 6.772, 16.877], [2.29, 2.657, 13.844], [3.926, 2.081, 13.376], [7.925, 2.96, 18.97], [6.299, 4.074, 17.309], [0.866, 0.195, 18.934], [7.096, 4.432, 14.911], [4.717, 5.853, 15.722], [10.267, 3.445, 14.471], [4.425, 5.223, 19.032], [7.877, 5.468, 19.164], [7.556, 7.376, 15.239], [9.645, 8.024, 20.711], [5.178, 3.56, 13.497], [1.716, 5.158, 14.284], [8.986, 3.984, 15.66], [3.91, 7.53, 16.217], [6.272, 10.384, 17.016], [3.507, 3.692, 16.947], [2.589, 4.242, 18.657], [5.225, 3.9, 15.969]]}, "structure_after_r2SCAN": {"cell_angstrom": [10.5, 10.5, 30.0], "elements": "O O O O Si O O Si O O O Si O O Si O O Si O O O O O O O O O O Si O Si O Si O O Si O Si O O O O Si O Si O O Si O O Si Si Si O O Si O O O O O Si Si O Si Si O Si Si Si O O O O O O O O O O Hf Hf Hf Hf Hf O Hf O O Hf Hf O O O O O O O O Hf O O O Hf Hf O Hf O O Hf Hf O Hf O O Hf O O O O O O Hf O O Hf Hf Hf O O Hf Hf Hf O Hf O O O O O O O O O O O O O O O Ti U O Ti O O O O O O O O U O O O Ti U O O U Ti", "tags": "0100001010110000100011001011011001110111011010101010100011111110001101102121212122212111221212222211221212211112222121111221121121112222111112211111111111111111111111111111", "positions_angstrom": [[1.927, 1.31, 7.787], [3.049, 6.152, 16.921], [3.949, 4.829, 6.016], [0.362, 1.265, 5.666], [1.901, 1.433, 6.155], [4.692, 8.739, 5.532], [5.422, 6.976, 11.561], [2.369, 4.428, 6.146], [7.449, 0.583, 13.744], [0.579, 6.617, 7.59], [1.275, 6.806, 12.516], [7.158, 4.122, 13.269], [9.398, 4.539, 7.367], [5.057, 4.369, 8.217], [8.849, 8.543, 6.212], [2.846, 0.21, 5.64], [0.476, 9.156, 11.963], [0.757, 1.27, 8.904], [10.086, 7.746, 5.491], [2.122, 8.178, 6.011], [9.463, 0.841, 11.945], [7.37, 5.572, 12.541], [7.41, 8.107, 5.579], [7.438, 3.297, 8.592], [5.267, 2.476, 9.869], [5.612, 6.641, 6.826], [4.761, 7.733, 9.33], [2.683, 7.934, 10.79], [5.364, 5.053, 6.786], [1.305, 4.003, 12.0], [1.527, 3.863, 13.593], [6.166, 9.104, 7.65], [8.04, 3.655, 7.115], [2.585, 5.043, 9.893], [10.608, 4.884, 9.69], [9.034, 8.0, 9.472], [9.86, 1.13, 8.099], [10.104, 10.161, 11.045], [4.448, 1.33, 11.989], [1.098, 2.57, 9.83], [2.357, 2.89, 5.593], [8.901, 9.454, 10.189], [6.809, 6.202, 11.135], [6.804, 4.389, 6.305], [1.318, 4.052, 10.415], [1.598, 4.3, 7.602], [5.06, 10.348, 9.85], [5.981, 8.136, 6.342], [6.098, 8.762, 15.104], [1.528, 5.65, 5.392], [5.448, 1.13, 10.73], [9.491, 1.085, 6.512], [6.057, 3.738, 9.293], [8.904, 10.156, 6.06], [3.611, 9.394, 7.838], [0.962, 7.053, 6.073], [1.567, 5.547, 18.887], [10.525, 7.506, 10.061], [7.869, 7.045, 10.184], [0.749, 0.086, 9.973], [6.422, 4.846, 10.374], [7.974, 1.307, 12.387], [4.066, 7.069, 10.624], [8.875, 8.168, 7.786], [4.966, 9.235, 8.729], [0.256, 5.11, 8.105], [3.653, 5.434, 10.776], [2.159, 6.772, 13.882], [3.306, 9.262, 6.239], [1.111, 7.83, 11.271], [6.987, 0.902, 11.172], [8.444, 2.309, 6.292], [3.549, 6.506, 24.477], [3.536, 0.202, 20.842], [3.545, 1.257, 24.48], [8.923, 8.513, 14.177], [7.047, 8.947, 24.536], [6.852, 7.926, 20.559], [5.294, 1.297, 22.526], [9.224, 2.376, 16.208], [10.548, 5.135, 23.006], [5.297, 2.55, 24.11], [1.798, 7.799, 24.108], [7.156, 4.138, 19.33], [8.796, 7.8, 24.107], [7.93, 2.93, 12.501], [1.772, 6.811, 20.46], [10.505, 0.119, 20.812], [8.796, 1.299, 22.525], [1.797, 2.549, 24.108], [1.921, 1.532, 20.315], [3.548, 8.947, 24.539], [10.641, 4.557, 17.124], [1.799, 4.021, 22.72], [1.793, 1.298, 22.524], [3.548, 3.698, 24.537], [10.546, 6.504, 24.478], [8.794, 6.549, 22.523], [1.775, 2.991, 18.717], [3.532, 9.334, 19.02], [7.045, 6.506, 24.478], [10.547, 3.695, 24.531], [3.787, 2.667, 20.111], [3.55, 10.385, 23.011], [10.523, 9.358, 19.14], [7.047, 1.257, 24.48], [7.047, 5.136, 23.007], [7.102, 0.089, 20.745], [10.583, 5.397, 20.908], [8.727, 6.881, 20.474], [5.444, 1.453, 20.358], [8.797, 9.272, 22.72], [7.047, 10.386, 23.01], [10.548, 8.944, 24.531], [7.048, 3.697, 24.534], [8.864, 1.531, 20.47], [5.295, 6.547, 22.521], [8.748, 8.376, 19.112], [6.23, 2.335, 18.656], [6.448, 2.036, 15.852], [6.992, 5.47, 20.9], [5.297, 4.02, 22.72], [5.297, 7.798, 24.108], [3.648, 7.336, 14.054], [7.138, 2.73, 20.872], [8.798, 2.55, 24.108], [7.802, 1.728, 17.392], [5.202, 6.728, 20.372], [5.297, 9.27, 22.721], [3.462, 5.418, 20.756], [10.514, 4.154, 19.218], [6.932, 9.29, 19.036], [10.549, 10.385, 23.008], [1.801, 9.272, 22.721], [3.548, 5.135, 23.007], [8.797, 4.022, 22.719], [10.162, 8.336, 17.046], [5.157, 7.981, 18.638], [9.578, 6.182, 15.657], [8.794, 0.365, 18.754], [1.364, 7.556, 15.069], [10.548, 1.253, 24.48], [1.796, 6.546, 22.523], [1.694, 8.081, 18.682], [5.206, 10.499, 18.921], [7.319, 7.382, 17.149], [4.64, 0.727, 14.636], [3.501, 7.987, 20.557], [10.643, 2.636, 20.617], [3.617, 8.945, 16.794], [6.327, 0.188, 15.138], [0.93, 6.72, 16.867], [2.621, 2.684, 13.846], [4.314, 2.13, 13.592], [8.838, 2.91, 18.896], [7.288, 4.117, 17.203], [1.799, 0.124, 18.887], [7.75, 4.324, 14.756], [5.581, 5.887, 15.614], [10.598, 3.655, 14.292], [5.328, 5.193, 18.943], [8.815, 5.452, 19.081], [8.247, 7.889, 15.676], [10.581, 7.953, 20.645], [5.622, 3.581, 13.664], [2.165, 5.194, 14.263], [9.52, 4.061, 15.686], [4.58, 7.467, 16.051], [7.244, 10.27, 16.814], [4.384, 3.656, 16.806], [3.481, 4.209, 18.573], [6.059, 3.912, 15.953]]}, "run_times": ["melt and quench of 2 cells with the learned potential PET-MAD, 64 runs (172 atoms): 2,239 to 7,518 s each on 4 vCPUs (AMD EPYC, Intel Xeon).", "r²SCAN relaxation, 127 runs (172 atoms): 419 to 7,161 s each on 16 vCPUs (AMD EPYC, Intel Xeon).", "HSE06 single point, 3 runs (172 atoms): 728 to 854 s each on 16 vCPUs (AMD EPYC)."]}